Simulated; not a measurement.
{"formula": "LaPd3P2", "space_group": "C2/m", "property": "electric field gradients and quadrupole couplings", "method": {"name": "r²SCAN", "program": "dft", "known_error": "In our tests on 74 crystals, 83 quadrupole couplings of various elements lay typically 10% from the measured ones, and within 25% four times in five, though small ones can be far off."}, "notes": ["The gradients are for atoms at rest. Vzz is the tensor's principal value of largest size. A coupling is the size of eQVzz/h, for the isotope's tabulated quadrupole moment Q (Stone, IAEA, INDC(NDS)-0833, 2021). A site's number counts its element's sites in the structure's order."], "caution": "Some of these results are doubtful; see the notes after them.", "structure": {"cell": {"a": 16.393, "b": 4.053, "c": 9.896, "beta": 108.5}, "sites": [["La", "2a", 0, 0, 0], ["La", "4i", 0.1531, 0, 0.7028], ["Pd", "2d", 0, 0.5, 0.5], ["Pd", "4i", 0.0486, 0, 0.3361], ["Pd", "4i", 0.2282, 0, 0.394], ["Pd", "4i", 0.3235, 0, 0.0332], ["Pd", "4i", 0.3666, 0, 0.7883], ["P", "4i", 0.2015, 0, 0.1285], ["P", "4i", 0.3665, 0, 0.5506], ["P", "4i", 0.4659, 0, 0.2181]], "relaxed_in": "r²SCAN", "starting_structure": "a calculated one from the Alexandria database"}, "values": {"sites": {"La1": {"Vzz_1e21_V_per_m2": -5.95, "asymmetry": 0.31, "Vzz_axis": "at 49° to its shortest bond (to P)", "isotope": "139La", "quadrupole_coupling_size_MHz": 29.6, "highest_NQR_line_MHz": 6.28}, "La2": {"Vzz_1e21_V_per_m2": 4.35, "asymmetry": 0.49, "Vzz_axis": "at 76° to its shortest bond (to P)", "isotope": "139La", "quadrupole_coupling_size_MHz": 21.7, "highest_NQR_line_MHz": 4.53}, "Pd1": {"Vzz_1e21_V_per_m2": null}, "Pd2": {"Vzz_1e21_V_per_m2": null}, "Pd3": {"Vzz_1e21_V_per_m2": null}, "Pd4": {"Vzz_1e21_V_per_m2": null}, "Pd5": {"Vzz_1e21_V_per_m2": null}, "P1": {"Vzz_1e21_V_per_m2": -4.42, "asymmetry": 0.31}, "P2": {"Vzz_1e21_V_per_m2": -1.68, "asymmetry": 0.32}, "P3": {"Vzz_1e21_V_per_m2": 4.85, "asymmetry": 0.05}}}, "ground_state": {"method": "r²SCAN", "program": "dft", "energy_above_hull_meV_per_atom": 20, "magnetic_order": "none"}, "notes_on_the_results": {"notes": ["In 10²¹ V/m², Vzz comes out as +5.7 (asymmetry 0.23) at Pd1, +2.98 (asymmetry 0.28) at Pd2, −2.18 (asymmetry 0.36) at Pd3, −1.82 (asymmetry 0.02) at Pd4 and +1.42 (asymmetry 0.15) at Pd5. That isn't given as a value, since it's what is left of large parts that cancel, on which our codes have disagreed.", "At P1, P2 and P3, a coarser mesh of k-points may change the gradient by up to a quarter, or by 0.04 × 10²¹ V/m² where it is small."]}, "run_times": {"this_property": ["r²SCAN single point with electric field gradients, 2 runs (18 atoms): 18 s (288 k-points) and 46 s (756 k-points) on 16 vCPUs (AMD EPYC)."]}}